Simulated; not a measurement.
{"formula": "Y2InGe2", "space_group": "Cmmm", "property": "orbital make-up of the electronic states", "method": {"name": "r²SCAN, with Löwdin's projections of the states", "program": "our DFT code", "known_error": "In our tests on 61 crystals, our DFT code and VASP agreed within 0.05 eV on a centre and 1 point on a share nine times in ten, but another choice of orbitals often changes a share by 10 to 60% of itself, and typically moves a centre by 0.1 eV, or by 0.3 for an early metal's d and 0.7 for a metal's p."}, "notes": ["Our DFT code projects the states on free atoms' orbitals, made orthogonal by Löwdin's method, and our own script averages over energy, so counts and shares are approximate.", "A shell's centre is the mean energy of the middle 80% of its filled states, over all its element's atoms, and its marks are the means around their 10% and 90% points. Its count includes its share of the bonds, so a formally empty shell has one too.", "Energies are from the Fermi level, and states are counted down to −17 eV. A shell may have gaps between its marks, so its centre is a mean and needn't be a level. Weight in a distant band can pull a mark far out, and the centre too.", "Densities of states are of both spins, and are converged to about 5%, except beside narrow peaks and in dips. Those at the Fermi level are averaged over about 0.1 eV, so beside a steep edge they take in its tail.", "The rest of the states lies in shells that aren't named, such as most elements' outer s, or in no orbital, as between the atoms. Most metals' empty p shells aren't projected on, so their neighbours' counts and shares take in part of that weight.", "The d shell of Y is wide enough to take in part of the neighbours' states, so its weight in the filled states and at the Fermi level can be too high.", "These states are calculated without spin–orbit coupling, which would split In 5p."], "caution": "The crystal's structure or ground state is in some doubt; see the notes after the results.", "values": {"filled_shells": {"Y 4d": {"electrons_per_atom": 2.1, "centre_eV": -2.47, "lower_mark_eV": -7.6, "upper_mark_eV": -0.5}, "In 5s": {"electrons_per_atom": 1.2, "centre_eV": -5.47, "lower_mark_eV": -8.4, "upper_mark_eV": -1.4}, "In 5p": {"electrons_per_atom": 2.1, "centre_eV": -2.63, "lower_mark_eV": -7.1, "upper_mark_eV": -0.8}, "Ge 4s": {"electrons_per_atom": 1.3, "centre_eV": -9.22, "lower_mark_eV": -11.6, "upper_mark_eV": -4.0}, "Ge 4p": {"electrons_per_atom": 2.9, "centre_eV": -3.54, "lower_mark_eV": -7.6, "upper_mark_eV": -1.4}}, "states_at_the_fermi_level_per_eV_per_atom": 0.36, "mean_states_per_eV_per_atom_in_ranges_from_the_fermi_level": {"−1.5 to 0 eV": 0.38, "−0.3 to 0 eV": 0.31, "0 to 0.3 eV": 0.44, "0 to 1.5 eV": 0.58}, "shares_at_the_fermi_level_percent": {"Y 4d": 49, "Ge 4p": 19, "In 5p": 17, "In 5s": 6, "Ge 4s": 4, "the rest": 5}, "states_at_the_fermi_level_per_eV_per_atom_of_its_element": {"Y 4d": 0.44, "In 5s": 0.1, "In 5p": 0.31, "Ge 4s": 0.037, "Ge 4p": 0.17}}, "structure": {"cell": {"a": 3.867, "b": 14.712, "c": 4.121}, "sites": [["Y", "4i", 0, 0.1361, 0], ["In", "2c", 0.5, 0, 0.5], ["Ge", "4j", 0, 0.3054, 0.5]], "relaxed_in": "r²SCAN", "starting_structure": "a calculated one from the Alexandria database"}, "ground_state": {"method": "r²SCAN", "program": "our DFT code", "energy_above_hull_meV_per_atom": 77, "magnetic_order": "none"}, "notes_on_the_results": {"notes": ["Within 1.5 eV of the Fermi level the density of states, per eV and atom and averaged over about 0.1 eV, is highest (0.83) at the upper end of that range. Within 1.5 eV of the Fermi level it is lowest (0.30) at −0.15 eV.", "The remaining notes are on the crystal's structure and ground state.", "The crystal lies 77 meV per atom above another structure of this formula, one from the Materials Project in space group P4/mbm."]}, "run_times": {"this_property": ["Our DFT code, r²SCAN single point with density of states (5 atoms, 900 k-points, 5,184-point k-mesh for the density of states): 39 s on 16 vCPUs (Intel Xeon)."]}}